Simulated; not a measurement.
{"formula": "Zn3(BO3)(PO4)", "space_group": "Cm", "property": "lattice thermal conductivity", "of": {"temperature_K": 300}, "method": {"name": "the phonons' Boltzmann equation with three-phonon, four-phonon and isotope scattering, and wave-like tunnelling between branches, on forces from r²SCAN", "program": "The DFT code, phono3py 4.13 and FourPhonon 1.3, with our own scripts for the force constants", "known_error": "In our test of r²SCAN near 300 K on 44 crystals that are bonded in three dimensions, it lay typically 13% above single crystals' measured values and 50% above polycrystals', and one in ten was off by a factor of 2."}, "notes": ["The conductivity is a mean over directions, for the perfect lattice as it is at 0 K, whether or not that survives to this temperature.", "The force constants were fitted to the forces in 142 randomly displaced supercells, with Born charges found by perturbation theory with r²SCAN.", "The strongest bonds set the cubic forces' share, which says little of a loosely held atom.", "The carriers' medians are weighted by the heat that each mode carries, and that of the free path needn't be the product of the other two. These medians follow whichever modes still carry the heat, so more scattering can raise them.", "Branches are counted from the lowest at each wavevector.", "The phonons' mesh has 270 wavevectors, and a listed mode's share of the heat is that of all its equivalent wavevectors together. The modes nearest Γ also stand for the longer waves that the mesh misses, so their shares, and those of the lowest frequencies, depend on the mesh. The four-phonon rates are sampled at random, so the lifetime and share of a mode that is scattered mostly that way can be far off.", "Tunnelling between branches is in the conductivity, and is left out of the shares of the heat and of the medians.", "The grains' walls are taken to scatter every phonon. The values by axis within one grain have the bulk crystal's tunnelling.", "An element's sites are numbered in the order in which the structure lists them.", "Wavevectors q are in the reciprocal axes of the conventional cell.", "The remaining notes are on the crystal's structure and ground state.", "The gap in r²SCAN is typically 20 to 30% too narrow, by our tests."], "values": {"conductivity_W_per_m_K": 1.7, "conductivity_by_axis_W_per_m_K": {"a": 1.8, "b": 1.4, "c": 2.0}, "isotopically_pure_conductivity_W_per_m_K": 1.8, "conductivity_in_100_nm_grains_W_per_m_K": 1.5, "conductivity_by_axis_within_one_100_nm_grain_W_per_m_K": {"a": 1.5, "b": 1.3, "c": 1.8}, "frequency_below_which_heat_is_carried_in_100_nm_grains_cm-1": {"50%": 56, "90%": 193}, "percent_of_heat_by_the_lowest_three_branches_in_100_nm_grains": 65, "lattice_thermal_diffusivity_mm2_per_s": 0.68, "isochoric_heat_capacity_MJ_per_m3_K": 2.55, "heat_carriers": {"median_free_path_nm": 11, "median_speed_km_per_s": 2.5, "median_lifetime_ps": 4.1, "percent_of_heat_capacity_that_carries_half_the_heat": 0.62}, "frequency_below_which_heat_is_carried_cm-1": {"50%": 52, "90%": 174}, "percent_of_heat_by_frequency_cm-1": {"0 to 50": 37, "50 to 100": 41, "100 to 150": 9, "150 to 200": 5, "200 to 250": 3, "250 to 300": 2, "over 300": 3}, "percent_of_heat_by_branch": {"1": 19, "2": 33, "3": 19, "4": 3, "5": 2, "6": 2, "7 to 72": 21}, "modes_that_carry_the_most_heat": [{"branch": 3, "at": "q = (1/5, 0, 0)", "equivalent_wavevectors": 2, "frequency_cm-1": 52, "speed_km_per_s": 6.0, "lifetime_ps": 12, "percent_of_heat": 6.9}, {"branch": 2, "at": "q = (1/5, 0, −1/9)", "equivalent_wavevectors": 2, "frequency_cm-1": 27, "speed_km_per_s": 3.4, "lifetime_ps": 21, "percent_of_heat": 3.8}, {"branch": 3, "at": "q = (0, 0, 1/9)", "equivalent_wavevectors": 2, "frequency_cm-1": 53, "speed_km_per_s": 5.7, "lifetime_ps": 6.2, "percent_of_heat": 3.4}, {"branch": 2, "at": "q = (0, 1/3, 1/9)", "equivalent_wavevectors": 4, "frequency_cm-1": 43, "speed_km_per_s": 3.2, "lifetime_ps": 10, "percent_of_heat": 3.1}, {"branch": 2, "at": "q = (0, 1/3, 0)", "equivalent_wavevectors": 2, "frequency_cm-1": 26, "speed_km_per_s": 2.9, "lifetime_ps": 19, "percent_of_heat": 3.1}, {"branch": 2, "at": "q = (1/5, 1/3, 0)", "equivalent_wavevectors": 4, "frequency_cm-1": 41, "speed_km_per_s": 3.1, "lifetime_ps": 9.4, "percent_of_heat": 2.7}, {"branch": 2, "at": "q = (0, 0, 1/9)", "equivalent_wavevectors": 2, "frequency_cm-1": 27, "speed_km_per_s": 3.1, "lifetime_ps": 14, "percent_of_heat": 2.3}, {"branch": 3, "at": "q = (1/5, 0, −1/9)", "equivalent_wavevectors": 2, "frequency_cm-1": 52, "speed_km_per_s": 5.3, "lifetime_ps": 4.8, "percent_of_heat": 2.2}], "heat_capacity_weighted_anharmonic_linewidth_percent_of_frequency": 3.6, "cubic_forces_at_classical_thermal_displacements_percent_of_harmonic": 14, "four_phonon_percent_of_heat_carrying_phonons_scattering": 25, "tunnelling_percent_of_conductivity": 28}, "structure": {"cell": {"a": 9.727, "b": 12.738, "c": 4.891, "beta": 119.86}, "sites": [["Zn", "4b", 0, 0.1089, 0], ["Zn", "4b", 0.02, 0.363, 0.9976], ["Zn", "4b", 0.1911, 0.2493, 0.6926], ["B", "4b", 0.3603, 0.287, 0.3623], ["P", "2a", 0.1953, 0, 0.6937], ["P", "2a", 0.6498, 0, 0.6013], ["O", "2a", 0.0482, 0, 0.3604], ["O", "2a", 0.1471, 0, 0.95], ["O", "2a", 0.5678, 0, 0.2373], ["O", "2a", 0.8303, 0, 0.7387], ["O", "4b", 0.0996, 0.4003, 0.7034], ["O", "4b", 0.2087, 0.2825, 0.3156], ["O", "4b", 0.2918, 0.1005, 0.7286], ["O", "4b", 0.3864, 0.2798, 0.1091], ["O", "4b", 0.4886, 0.294, 0.6638]], "relaxed_in": "r²SCAN", "starting_structure": "a measured one from the Crystallography Open Database"}, "ground_state": {"method": "r²SCAN", "program": "dft", "energy_above_hull_meV_per_atom": 5, "magnetic_order": "none"}, "notes_on_the_results": {"notes": ["The conductivity would be 28% higher without four-phonon scattering, and unchanged in the relaxation-time approximation.", "Our own correction for the longest sound waves, which phono3py's mesh samples poorly, gives 13% of the conductivity.", "Tunnelling isn't calculated again for the mean values without four-phonon scattering, with one isotope of each element and in grains, but is held at 0.49 W/(m K).", "By the fitted force constants, the lowest optical mode at Γ is 65 cm⁻¹, with 53% of its kinetic energy on O (17% on O5 and 16% on O3) and 37% on Zn (26% on Zn2); and the lowest mode of the waves that double the cell, at q = (1/2, 1/2, 0), is 34 cm⁻¹, moving the atoms mostly along c, with 57% of its kinetic energy on Zn (37% on Zn2 and 14% on Zn3) and 33% on O (11% on O5). Under 40 cm⁻¹ the fit can be off by tens of cm⁻¹, and can hide a weak instability.", "A separate calculation of its harmonic spectrum, by frozen waves, found no imaginary mode at its own wavevectors."]}, "run_times": {"this_property": ["Drawing of randomly displaced supercells: 6 s on 4 vCPUs (AMD EPYC).", "r²SCAN single point, 140 runs: from 6 s (72 atoms, 6 k-points) to 53 s (120 atoms, 4 k-points) on 16 vCPUs (AMD EPYC), summing to 37 min.", "r²SCAN single point, 6 runs (72 atoms, 4 k-points): 15 to 22 s each on 4 vCPUs (AMD EPYC), summing to 1.8 min.", "r²SCAN DFPT permittivity and Born charges with their ground state (24 atoms, 45 k-points, further k-points of its own for the field's response): 24 s on 16 vCPUs (AMD EPYC).", "phono3py and FourPhonon, phonon Boltzmann transport with three-phonon scattering and randomly sampled four-phonon processes, after a fit of force constants to given forces (24 atoms, 270 three-phonon q-points): 18 min on 16 vCPUs (AMD EPYC).", "Together these used 15 vCPU-hours."]}}